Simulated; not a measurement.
{"formula": "C13H17N3OS", "space_group": "P-1", "property": "relaxed structure and formation energy", "method": {"name": "r²SCAN+rVV10", "program": "dft", "known_error": "On molecular and organic crystals with hydrogen in our tests, none with a Hubbard U, it put 14 formation energies 0.1 eV per atom below their measured enthalpies, and made volumes 5% too small, on average. Its competing phases and elements may have used any of our builds. Put on one zero, their energies agreed within 0.13 meV per atom in nine of ten, but about one magnetic run in fifty ended in another state."}, "notes": ["The hull is built from a list of measured and predicted phases of these elements, in the same method. Most of those were relaxed by a learned potential and then loosely by DFT, which in a few left the potential's cell as it was.", "The formation energy leaves out zero-point energy, which matters with so much hydrogen.", "The cohesive energy is relative to free atoms, and not to free molecules.", "An organic compound can lie far above the hull and still keep, since its bonds change only over high barriers.", "The groups are judged by their atoms' distances, and leave out bonds to metals.", "A label such as C1 counts that element's sites, in the structure's order.", "The formation energy is relative to graphite, H₂ molecules, O₂ molecules, N₂ molecules and orthorhombic S₈.", "Our list of phases has no other structure of this formula, so none was compared.", "In a crystal of molecules, the gap in r²SCAN+rVV10 was typically 35 to 45% narrower than by G₀W₀ in our tests."], "values": {"formation_energy_eV_per_atom": -0.098, "energy_above_hull_meV_per_atom": 192, "cohesive_energy_eV_per_atom": 4.68, "band_gap_eV": 3.47, "gap_is_direct": true, "least_direct_gap_eV": 3.47, "density_g_per_cm3": 1.4, "volume_Å3_per_atom": 8.94, "magnetic_order": "none", "covalent_groups_of_non_metals_per_formula_unit": {"C13H17N3OS": 1}, "dimensions_of_bonding": 0, "is_polar": false, "nearest_neighbours_Å": {"C–H": 1.08, "C–N": 1.32, "C–O": 1.42, "C–S": 1.74}, "neighbours": {"C1 and C6": "2 H at 1.09 to 1.11 Å (107 to 108° apart), 1 N at 1.46 Å and 1 C at 1.51 Å (N–C–C 110°)", "C2 and C7": "2 H at 1.09 to 1.10 Å (109° apart), 1 O at 1.42 Å and 1 C at 1.51 Å (O–C–C 111°)", "C3": "3 H at 1.09 Å and 1 S at 1.80 Å", "C4": "2 H at 1.09 and 1.10 Å (107° apart) and 2 N at 1.44 and 1.45 Å (N–C–N 112°)", "C5, C9, C10 and C12": "1 H at 1.08 to 1.09 Å and 2 C at 1.39 to 1.40 Å (C–C–C 116 to 122°)", "C8 and C13": "1 N at 1.38 Å and 2 C at 1.39 to 1.41 Å", "C11": "2 N at 1.32 and 1.37 Å (113° apart) and 1 S at 1.74 Å", "H1, H2, H3, H4, H5, H6, H7, H8, H9, H10, H11, H12, H13, H14, H15, H16 and H17": "1 C at 1.08 to 1.11 Å", "O": "2 C at 1.42 Å (110° apart)", "N1": "3 C (1 at 1.45 and 2 at 1.46 Å)", "N2": "2 C at 1.32 and 1.38 Å (105° apart)", "N3": "3 C (1 at 1.37, 1 at 1.38 and 1 at 1.44 Å)", "S": "2 C at 1.74 and 1.80 Å (98° apart)"}, "lowest_mixture_of_other_formulas": [{"formula": "C", "share_of_atoms": 0.343}, {"formula": "(NH4)2S", "space_group": "Fm-3m", "share_of_atoms": 0.314, "formation_energy_eV_per_atom": -0.377, "structure_is_from": "OQMD"}, {"formula": "NH3·H2O", "space_group": "Pbca", "share_of_atoms": 0.2, "formation_energy_eV_per_atom": -0.675}, {"formula": "CH4", "space_group": "I-43m", "share_of_atoms": 0.143, "formation_energy_eV_per_atom": -0.258, "structure_is_from": "the Materials Project"}], "energy_above_that_mixture_meV_per_atom": 192}, "structure": {"cell": {"a": 6.242, "b": 9.465, "c": 11.18, "alpha": 77.31, "beta": 85.37, "gamma": 76.37}, "sites": [["C", "2i", 0.018, 0.2526, 0.4197], ["C", "2i", 0.0324, 0.1638, 0.5501], ["C", "2i", 0.1084, 0.9352, 0.8513], ["C", "2i", 0.2096, 0.3777, 0.2541], ["C", "2i", 0.2315, 0.3488, 0.9319], ["C", "2i", 0.2994, 0.3677, 0.4616], ["C", "2i", 0.307, 0.2757, 0.5909], ["C", "2i", 0.3258, 0.47, 0.8837], ["C", "2i", 0.3303, 0.6928, 0.1737], ["C", "2i", 0.3583, 0.2084, 0.9261], ["C", "2i", 0.3943, 0.6856, 0.8207], ["C", "2i", 0.428, 0.812, 0.1265], ["C", "2i", 0.4574, 0.5529, 0.1669], ["H", "2i", -0.0182, 0.8939, 0.8168], ["H", "2i", 0.0265, 0.812, 0.6406], ["H", "2i", 0.0663, 0.3634, 0.9733], ["H", "2i", 0.0891, 0.4844, 0.2493], ["H", "2i", 0.1146, 0.6455, 0.5853], ["H", "2i", 0.0726, 0.0561, 0.8276], ["H", "2i", 0.1286, 0.857, 0.4153], ["H", "2i", 0.1193, 0.8944, 0.9501], ["H", "2i", 0.1516, 0.3164, 0.1959], ["H", "2i", 0.1515, 0.057, 0.5537], ["H", "2i", 0.1657, 0.7086, 0.2154], ["H", "2i", 0.1867, 0.4774, 0.4587], ["H", "2i", 0.2912, 0.1116, 0.9631], ["H", "2i", 0.3472, 0.3356, 0.6558], ["H", "2i", 0.3387, 0.9236, 0.1319], ["H", "2i", 0.4322, 0.1713, 0.5954], ["H", "2i", 0.4642, 0.386, 0.4326], ["O", "2i", 0.0982, 0.2425, 0.6303], ["N", "2i", 0.2296, 0.2894, 0.3779], ["N", "2i", 0.2372, 0.6203, 0.8742], ["N", "2i", 0.4163, 0.4124, 0.2054], ["S", "2i", 0.3713, 0.8763, 0.7768]], "relaxed_in": "r²SCAN+rVV10", "before_relaxation": {"source": "a measured one from the Crystallography Open Database", "space_group": "P-1", "cell": {"a": 6.246, "b": 9.795, "c": 11.697, "alpha": 75.47, "beta": 84.81, "gamma": 76.25}, "sites": [["C", "2i", 0.0233, 0.2538, 0.4228], ["C", "2i", 0.0438, 0.1622, 0.5472], ["C", "2i", 0.1258, 0.9249, 0.8512], ["C", "2i", 0.2087, 0.3818, 0.2601], ["C", "2i", 0.2341, 0.3523, 0.9327], ["C", "2i", 0.3017, 0.3662, 0.4596], ["C", "2i", 0.3142, 0.2717, 0.5834], ["C", "2i", 0.3294, 0.4696, 0.8829], ["C", "2i", 0.3363, 0.689, 0.1765], ["C", "2i", 0.3558, 0.2166, 0.9264], ["C", "2i", 0.3987, 0.6795, 0.8189], ["C", "2i", 0.4354, 0.8034, 0.1276], ["C", "2i", 0.4592, 0.5524, 0.1696], ["H", "2i", 0.0064, 0.8947, 0.8217], ["H", "2i", 0.0136, 0.8003, 0.6296], ["H", "2i", 0.087, 0.3663, 0.9686], ["H", "2i", 0.0991, 0.4742, 0.2588], ["H", "2i", 0.101, 0.6571, 0.582], ["H", "2i", 0.1018, 0.0284, 0.8327], ["H", "2i", 0.1036, 0.8597, 0.4226], ["H", "2i", 0.1456, 0.8821, 0.9361], ["H", "2i", 0.1555, 0.3276, 0.2127], ["H", "2i", 0.1605, 0.0716, 0.5455], ["H", "2i", 0.1888, 0.704, 0.2121], ["H", "2i", 0.1946, 0.4599, 0.4606], ["H", "2i", 0.2946, 0.1323, 0.9625], ["H", "2i", 0.3503, 0.3261, 0.6392], ["H", "2i", 0.3571, 0.9009, 0.1309], ["H", "2i", 0.4226, 0.1786, 0.5837], ["H", "2i", 0.4478, 0.3847, 0.4345], ["O", "2i", 0.1082, 0.2363, 0.6235], ["N", "2i", 0.2327, 0.2931, 0.3798], ["N", "2i", 0.2429, 0.6168, 0.8739], ["N", "2i", 0.4157, 0.4153, 0.2096], ["S", "2i", 0.3807, 0.8654, 0.7756]]}}, "measured": ["Measured at 294 K: a = 6.246 Å, b = 9.795 Å, c = 11.697 Å, α = 75.47°, β = 84.81° and γ = 76.25° (Abou et al., Acta Crystallographica E, 2007; COD 2216145). The relaxed volume is 6.9% smaller. In the measured cell, the relaxed fractional coordinates put every atom but H within 0.13 Å of its measured place, and every H within 0.29 Å. A measured place of H is often rough, above all where it was found with X-rays, which hardly see H and put it too near the atom that it is bonded to."], "notes_on_the_results": {"notes": ["DFT reaches this structure both by itself and after a learned potential has taken the relaxation's first steps. No distortion of lower symmetry was looked for, except any that an order of spins or orbitals brings, so the crystal may be unstable against one.", "Its volume ends 7% smaller than in the measured structure from which it began. The calculation leaves out thermal and zero-point expansion.", "The strongest bonds, judged by their lengths, form separate C₁₃H₁₇ON₃S groups, and the shortest contact between those is H–H at 2.24 Å. Between atoms other than H it is C–N at 3.23 Å.", "No moments survive from a start with parallel spins.", "The band gap is direct, at the zone-boundary point k = (0.5, 0.5, 0.5). The valence bands are as high at the zone-boundary point k = (0, 0.5, 0.5), to within 0.01 eV. The conduction bands are as low at the zone-boundary point k = (0.5, 0.5, 0), to within 0.01 eV. Here k is in the reciprocal axes of the conventional cell."]}, "run_times": {"relaxation_and_ground_state": ["The learned potential PET-MAD, first guess at the structure, which DFT may not use (70 atoms): 32 s on 4 vCPUs (Intel Xeon).", "r²SCAN+rVV10 single point, 2 runs (70 atoms, spin-polarised): 12 s (18 k-points) and 21 s (16 k-points) on 16 vCPUs.", "r²SCAN+rVV10 relaxation, 5 runs (70 atoms): from 12 s (24 k-points, 2 steps) to 40 s (18 k-points, 16 steps) on 16 vCPUs (AMD EPYC), summing to 1.9 min.", "r²SCAN+rVV10 single point with band energies, 3 runs (70 atoms, 24 k-points): from 13 s (bands at 15 k-points) to 48 s (bands at 82 k-points) on 16 vCPUs, summing to 90 s.", "Together these used 65 vCPU-minutes."]}}